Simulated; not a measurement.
{"formula": "SiP2O7", "space_group": "P6_3/m", "property": "Seebeck coefficient against doping and temperature", "of": {"carriers": "holes"}, "method": {"name": "Boltzmann equation at a constant relaxation time, on r²SCAN's bands with spin–orbit coupling", "program": "The DFT code and BoltzTraP2 26.3.1", "known_error": "In our only tests with gaps over 1 eV in r²SCAN, on three oxides and TiCoSb, whose gaps reach 2.2 eV, it fell short of all 14 measured coefficients, typically by a third. Our checks add no k-points between the lines that a note describes, so a value can occasionally be off by several times what they show, above all where many bands cross near an edge, as in a supercell."}, "notes": ["Each mass is that of one parabolic band with as many holes and the same conductivity or Seebeck coefficient.", "The values without an axis are for grains of all orientations side by side.", "While one sign of carrier conducts, the coefficient depends on how the relaxation time changes with energy, and not on its length. The second set of values has scattering in proportion to the density of states, which in doped crystals missed measurements by more, nearly always falling short, and sometimes had the wrong sign.", "Doping only moves the Fermi level in the static crystal's bands, which is crude at 10²¹ per cm³. Phonon drag and polarons are left out, and whether the crystal can be so doped or so heated isn't calculated.", "The remaining notes are on the crystal's structure and ground state.", "A real form can lie above another if it is made at high pressure or temperature. DFT can also misrank two forms, as r²SCAN puts rutile above anatase, and hcp Co above bcc.", "The gap in r²SCAN is typically 20 to 30% too narrow, by our tests."], "caution": "Some of these results are doubtful; see the notes after them.", "values": {"net_doping_per_cm3": [1e+18, 1e+19, 1e+20, 1e+21], "seebeck_coefficient_microvolt_per_K": {"300 K": [726, 528, 334, 164], "600 K": [814, 615, 417, 223], "900 K": [845, 646, 448, 250]}, "seebeck_coefficient_with_scattering_by_density_of_states_microvolt_per_K": {"300 K": [629, 432, 240, 93], "600 K": [752, 554, 357, 176], "900 K": [808, 610, 412, 221]}, "seebeck_coefficient_by_axis_microvolt_per_K": {"a": {"300 K": [734, 536, 342, 172], "600 K": [822, 624, 426, 231], "900 K": [851, 653, 454, 256]}, "c": {"300 K": [721, 523, 329, 160], "600 K": [808, 610, 412, 217], "900 K": [840, 642, 443, 245]}}, "conductivity_over_relaxation_time_1e18_per_ohm_m_s": {"300 K": [0.0099, 0.099, 0.98, 9.0], "600 K": [0.0079, 0.079, 0.79, 7.5], "900 K": [0.0065, 0.065, 0.65, 6.3]}, "conductivity_over_relaxation_time_by_axis_1e18_per_ohm_m_s": {"a": {"300 K": [0.0055, 0.054, 0.54, 5.2], "600 K": [0.0047, 0.047, 0.47, 4.5], "900 K": [0.004, 0.04, 0.4, 3.9]}, "c": {"300 K": [0.019, 0.19, 1.8, 17], "600 K": [0.014, 0.14, 1.4, 13], "900 K": [0.012, 0.12, 1.2, 11]}}, "fermi_level_below_the_valence_band_top_eV": {"300 K": [-0.14, -0.08, -0.02, 0.05], "600 K": [-0.36, -0.24, -0.12, 0.01], "900 K": [-0.59, -0.42, -0.24, -0.05]}, "conductivity_mass_in_electron_masses": {"300 K": [2.9, 2.9, 2.9, 3.1], "600 K": [3.6, 3.6, 3.6, 3.7], "900 K": [4.3, 4.3, 4.3, 4.5]}, "seebeck_mass_in_electron_masses": {"300 K": [6.1, 6.1, 6.2, 7.0], "600 K": [6.0, 6.0, 6.0, 5.8], "900 K": [5.1, 5.1, 5.0, 4.9]}, "highest_power_factor_over_relaxation_time_1e10_W_per_m_K2_s": {"300 K": 24, "600 K": 37, "900 K": 39}, "doping_at_that_power_factor_per_cm3": {"300 K": 1e+21, "600 K": 1e+21, "900 K": 1e+21}, "seebeck_coefficient_at_that_power_factor_microvolt_per_K": {"300 K": 164, "600 K": 223, "900 K": 250}, "gap_of_these_bands_eV": 6.98}, "structure": {"cell": {"a": 4.718, "c": 12.032}, "sites": [["Si", "2b", 0, 0, 0], ["P", "4f", "1/3", "2/3", 0.12], ["O", "2c", "1/3", "2/3", 0.25], ["O", "12i", 0.0637, 0.3298, 0.086]], "relaxed_in": "r²SCAN", "starting_structure": "a measured one from the Crystallography Open Database"}, "ground_state": {"method": "r²SCAN", "program": "dft", "energy_above_hull_meV_per_atom": 6, "magnetic_order": "none"}, "notes_on_the_results": {"notes": ["The bands have a gap of 6.98 eV, against a gap of 6.99 eV without spin–orbit coupling.", "The sums count the calculated bands' states within 1.2 eV of the band edges, with BoltzTraP2's limit on the Fermi function's argument (fd._FD_XMAX) set to 60. For the second set, our script finds the mean squared velocity at each energy in bins of 0.005 meV, on up to eight randomly shifted k-meshes.", "BoltzTraP2 interpolated the bands from 203 k-points that symmetry leaves distinct, and misses further points near the edges by about 2 meV. The crystal's lattice planes lie up to 12.0 Å apart, so each k-point near a band edge was put on a line of 12 across the zone, at right angles to those planes. As a check, the sums were repeated with lines of half as many, and with a Fourier series that is smoother from one line to the next, each time with other random shifts. That changes the given tables of Seebeck coefficients and conductivities by 4% or less, with a coefficient's size taken as at least 86 μV/K and at most 500.", "The highest power factor is sought among the dopings of 10¹⁷ to 10²¹ per cm³ that give the coefficient the carriers' own sign, and leave the Fermi level within 0.5 eV of the gap. At 300, 600 and 900 K it is still rising at one of those limits.", "The remaining notes are on the crystal's structure and ground state.", "The crystal's relaxation began in space group P6_3 with 20 atoms in the primitive cell, and ended within 0.03 Å of the higher symmetry of space group P6_3/m.", "The crystal lies 6 meV per atom above another structure of this formula, a measured one (COD 8103663) in space group P2_1/c."]}, "run_times": {"this_property": ["r²SCAN+SOC single point with band energies, 4 runs (20 atoms, 50 k-points): from 23 s (bands at 27 k-points) to 2.1 min (bands at 127 k-points) on 16 vCPUs, summing to 3.5 min.", "BoltzTraP2, band interpolation and Boltzmann transport, 3 runs (20 atoms, 14 bands): from 22 s (203 irreducible k-points) to 27 s (137 irreducible k-points) on 4 vCPUs (AMD EPYC), summing to 72 s.", "Together these used 61 vCPU-minutes."]}}